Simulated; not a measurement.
{"formula": "Ca4SeS3", "space_group": "P4/mmm", "property": "relaxed structure and formation energy", "method": {"name": "r²SCAN", "program": "dft", "known_error": "On compounds other than oxides and halides in our tests, it missed measured formation enthalpies by 0.06 eV per atom and volumes by 1.6% on average. Its competing phases and elements may have used any of our builds. Put on one zero, their energies agreed within 0.13 meV per atom in nine of ten, but about one magnetic run in fifty ended in another state."}, "notes": ["A learned potential took the relaxation's first steps, and DFT finished it. No distortion of lower symmetry was looked for, except any that an order of spins or orbitals brings, so the crystal may be unstable against one.", "The hull is built from a list of measured and predicted phases of these elements, in the same method. Most of those were relaxed by a learned potential and then loosely by DFT, which in a few left the potential's cell as it was.", "A label such as Ca1 counts that element's sites, in the structure's order.", "The formation energy is relative to fcc Ca, trigonal Se and orthorhombic S₈.", "The gap in r²SCAN is typically 20 to 30% too narrow, by our tests."], "structure": {"cell": {"a": 4.073, "c": 11.509}, "sites": [["Ca", "1a", 0, 0, 0], ["Ca", "1b", 0, 0, 0.5], ["Ca", "2h", 0.5, 0.5, 0.2552], ["Se", "1c", 0.5, 0.5, 0], ["S", "1d", 0.5, 0.5, 0.5], ["S", "2g", 0, 0, 0.2524]], "relaxed_in": "r²SCAN", "before_relaxation": {"source": "a calculated one from the Open Quantum Materials Database", "space_group": "P4/mmm", "cell": {"a": 4.079, "c": 11.523}, "sites": [["Ca", "1a", 0, 0, 0], ["Ca", "1b", 0, 0, 0.5], ["Ca", "2h", 0.5, 0.5, 0.2554], ["Se", "1c", 0.5, 0.5, 0], ["S", "1d", 0.5, 0.5, 0.5], ["S", "2g", 0, 0, 0.2522]]}}, "values": {"formation_energy_eV_per_atom": -2.417, "energy_above_hull_meV_per_atom": 10, "cohesive_energy_eV_per_atom": 4.88, "band_gap_eV": 2.67, "gap_is_direct": true, "least_direct_gap_eV": 2.67, "density_g_per_cm3": 2.92, "volume_Å3_per_atom": 23.86, "magnetic_order": "none", "dimensions_of_bonding": 3, "is_polar": false, "nearest_neighbours_Å": {"Ca–S": 2.82, "Ca–Se": 2.88}, "neighbours": {"Ca1": "4 Se at 2.88 Å and 2 S at 2.90 Å [CaSe₄S₂ octahedron]", "Ca2": "6 S (2 at 2.85 and 4 at 2.88 Å) [CaS₆ octahedron]", "Ca3": "5 S (1 at 2.82 and 4 at 2.88 Å) and 1 Se at 2.94 Å [CaS₅Se octahedron]", "Se": "6 Ca (4 at 2.88 and 2 at 2.94 Å)", "S1": "6 Ca (2 at 2.82 and 4 at 2.88 Å)", "S2": "6 Ca (1 at 2.85, 4 at 2.88 and 1 at 2.90 Å)"}, "lowest_mixture_of_other_formulas": [{"formula": "CaS", "space_group": "Fm-3m", "share_of_atoms": 0.75, "formation_energy_eV_per_atom": -2.461, "structure_is_from": "the Materials Project"}, {"formula": "CaSe", "space_group": "Fm-3m", "share_of_atoms": 0.25, "formation_energy_eV_per_atom": -2.324, "structure_is_from": "the Materials Project"}], "energy_above_that_mixture_meV_per_atom": 10}, "notes_on_the_results": {"notes": ["Through its 4 Se and 2 S, Ca1 shares edges with 12 Ca, and corners with 6 Ca (Ca–S/Se–Ca 180°). Through its 6 S, Ca2 shares edges with 12 Ca, and corners with 6 Ca (Ca–S–Ca 180°). Through its 1 Se and 5 S, Ca3 shares edges with 12 Ca, and corners with 6 Ca (Ca–S/Se–Ca 179 to 180°).", "Another structure of this formula, one from Alexandria in space group P2/c, lies 3 meV per atom below the crystal, which counts as a tie, and has nearly the same volume.", "No moments survive from a start with parallel spins.", "The band gap is direct, at Γ."]}, "run_times": {"relaxation_and_ground_state": ["The learned potential PET-MAD, first guess at the structure, which DFT may not use (8 atoms): 17 s on 4 vCPUs (AMD EPYC).", "r²SCAN single point, 2 runs (8 atoms): 10 s (50 k-points, spin-polarised) and 10 s (196 k-points) on 4 vCPUs (AMD EPYC).", "r²SCAN relaxation (8 atoms, 50 k-points, 4 steps): 9 s on 4 vCPUs (AMD EPYC).", "r²SCAN single point with band energies, 2 runs (8 atoms, 50 k-points): 9 s (bands at 13 k-points) and 13 s (bands at 58 k-points) on 4 vCPUs (AMD EPYC).", "Together these used 4.5 vCPU-minutes."]}}